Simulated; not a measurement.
{"formula": "C14H12N2O4Pb", "space_group": "P-1", "property": "electric field gradients and quadrupole couplings", "method": {"name": "r²SCAN+rVV10", "program": "dft", "known_error": "In our tests on 74 crystals, 83 quadrupole couplings of various elements lay typically 10% from the measured ones, and within 25% four times in five, though small ones can be far off."}, "notes": ["The gradients are for atoms at rest. Vzz is the tensor's principal value of largest size. A coupling is the size of eQVzz/h, for the isotope's tabulated quadrupole moment Q (Stone, IAEA, INDC(NDS)-0833, 2021). A site's number counts its element's sites in the structure's order.", "Spin–orbit coupling is left out, which can move the gradients at and beside Pb. In our tests it moved some heavy elements' by next to nothing, and Bi's in Bi₂Se₃ by over half.", "We haven't compared a gradient at Pb with measurement, so the known error doesn't cover it.", "Our tests had no ²H, and no ¹⁴N in a molecule. Where water or a CH₃, NH₃ or NH₄ group turns, a measured coupling is an average, and can be far smaller.", "The remaining notes are on the crystal's structure and ground state.", "The gap in r²SCAN+rVV10 is typically 20 to 30% too narrow, by our tests."], "caution": "Some of these results are doubtful; see the notes after them.", "structure": {"cell": {"a": 6.601, "b": 7.775, "c": 13.705, "alpha": 75.46, "beta": 88.45, "gamma": 71.27}, "sites": [["N", "2i", 0.0704, 0.2442, 0.1013], ["N", "2i", 0.3425, 0.9262, 0.5977], ["H", "2i", -0.0137, 0.3529, 0.1308], ["H", "2i", -0.0119, 0.2566, 0.0366], ["H", "2i", 0.094, 0.1711, 0.3026], ["H", "2i", 0.1567, 0.9208, 0.054], ["H", "2i", 0.1901, 0.856, 0.4214], ["H", "2i", 0.1923, 0.564, 0.5128], ["H", "2i", 0.2111, 0.5698, 0.6928], ["H", "2i", 0.2526, 0.2666, 0.4664], ["H", "2i", 0.286, 0.5698, 0.3557], ["H", "2i", 0.3326, -0.0249, 0.7797], ["H", "2i", 0.3821, 0.9207, 0.5267], ["H", "2i", 0.4303, 0.811, 0.6508], ["Pb", "2i", 0.4327, 0.2648, 0.0504], ["C", "2i", 0.1172, 0.0655, 0.1708], ["C", "2i", 0.1297, 0.0466, 0.2745], ["C", "2i", 0.1655, 0.9056, 0.1346], ["C", "2i", 0.1876, 0.8687, 0.3408], ["C", "2i", 0.2273, 0.7278, 0.2013], ["C", "2i", 0.2269, 0.4347, 0.5719], ["C", "2i", 0.2329, 0.4398, 0.6721], ["C", "2i", 0.2381, 0.7092, 0.3051], ["C", "2i", 0.2627, 0.2662, 0.5455], ["C", "2i", 0.272, 0.272, 0.7472], ["C", "2i", 0.2851, 0.5581, 0.1611], ["C", "2i", 0.2843, 0.2698, 0.8555], ["C", "2i", 0.3081, 0.0966, 0.6203], ["C", "2i", 0.308, 0.1037, 0.7212], ["O", "2i", 0.2658, 0.4218, 0.8799], ["O", "2i", 0.2702, 0.5868, 0.0641], ["O", "2i", 0.3208, 0.1165, 0.9224], ["O", "2i", 0.3455, 0.3968, 0.2192]], "relaxed_in": "r²SCAN+rVV10", "starting_structure": "a measured one from the Crystallography Open Database"}, "values": {"sites": {"N1": {"Vzz_1e21_V_per_m2": -6.1, "asymmetry": 0.48, "Vzz_axis": "at 70° to the line to its nearest atom, an H", "isotope": "14N", "quadrupole_coupling_size_MHz": 3.02, "highest_NQR_line_MHz": 2.63}, "N2": {"Vzz_1e21_V_per_m2": -9.21, "asymmetry": 0.19, "Vzz_axis": "at 77° to the line to its nearest atom, an H", "isotope": "14N", "quadrupole_coupling_size_MHz": 4.55, "highest_NQR_line_MHz": 3.63}, "H1": {"Vzz_1e21_V_per_m2": 3.21, "asymmetry": 0.12, "isotope": "2H", "quadrupole_coupling_size_MHz": 0.222, "highest_NQR_line_MHz": 0.173}, "H2": {"Vzz_1e21_V_per_m2": 3.27, "asymmetry": 0.12, "isotope": "2H", "quadrupole_coupling_size_MHz": 0.226, "highest_NQR_line_MHz": 0.176}, "H3": {"Vzz_1e21_V_per_m2": 2.87, "asymmetry": 0.08, "isotope": "2H", "quadrupole_coupling_size_MHz": 0.198, "highest_NQR_line_MHz": 0.153}, "H4": {"Vzz_1e21_V_per_m2": 2.88, "asymmetry": 0.06, "isotope": "2H", "quadrupole_coupling_size_MHz": 0.199, "highest_NQR_line_MHz": 0.152}, "H5": {"Vzz_1e21_V_per_m2": 2.9, "asymmetry": 0.07, "isotope": "2H", "quadrupole_coupling_size_MHz": 0.2, "highest_NQR_line_MHz": 0.154}, "H6": {"Vzz_1e21_V_per_m2": 2.92, "asymmetry": 0.06, "isotope": "2H", "quadrupole_coupling_size_MHz": 0.202, "highest_NQR_line_MHz": 0.155}, "H7": {"Vzz_1e21_V_per_m2": 2.93, "asymmetry": 0.06, "isotope": "2H", "quadrupole_coupling_size_MHz": 0.202, "highest_NQR_line_MHz": 0.155}, "H8": {"Vzz_1e21_V_per_m2": 2.85, "asymmetry": 0.08, "isotope": "2H", "quadrupole_coupling_size_MHz": 0.197, "highest_NQR_line_MHz": 0.151}, "H9": {"Vzz_1e21_V_per_m2": 2.94, "asymmetry": 0.06, "isotope": "2H", "quadrupole_coupling_size_MHz": 0.203, "highest_NQR_line_MHz": 0.155}, "H10": {"Vzz_1e21_V_per_m2": 2.99, "asymmetry": 0.07, "isotope": "2H", "quadrupole_coupling_size_MHz": 0.206, "highest_NQR_line_MHz": 0.158}, "H11": {"Vzz_1e21_V_per_m2": 3.78, "asymmetry": 0.16, "isotope": "2H", "quadrupole_coupling_size_MHz": 0.261, "highest_NQR_line_MHz": 0.206}, "H12": {"Vzz_1e21_V_per_m2": 3.48, "asymmetry": 0.19, "isotope": "2H", "quadrupole_coupling_size_MHz": 0.241, "highest_NQR_line_MHz": 0.192}, "Pb": {"Vzz_1e21_V_per_m2": -19.1, "asymmetry": 0.97}, "C1": {"Vzz_1e21_V_per_m2": -2.9, "asymmetry": 0.39}, "C2": {"Vzz_1e21_V_per_m2": 2.47, "asymmetry": 0.24}, "C3": {"Vzz_1e21_V_per_m2": 2.43, "asymmetry": 0.14}, "C4": {"Vzz_1e21_V_per_m2": 2.85, "asymmetry": 0.18}, "C5": {"Vzz_1e21_V_per_m2": 2.32, "asymmetry": 0.53}, "C6": {"Vzz_1e21_V_per_m2": 3.03, "asymmetry": 0.14}, "C7": {"Vzz_1e21_V_per_m2": 2.46, "asymmetry": 0.15}, "C8": {"Vzz_1e21_V_per_m2": 2.92, "asymmetry": 0.09}, "C9": {"Vzz_1e21_V_per_m2": 1.87, "asymmetry": 0.39}, "C10": {"Vzz_1e21_V_per_m2": 2.31, "asymmetry": 0.63}, "C11": {"Vzz_1e21_V_per_m2": 3.77, "asymmetry": 0.47}, "C12": {"Vzz_1e21_V_per_m2": 3.9, "asymmetry": 0.44}, "C13": {"Vzz_1e21_V_per_m2": -2.85, "asymmetry": 0.79}, "C14": {"Vzz_1e21_V_per_m2": 2.0, "asymmetry": 0.26}, "O1": {"Vzz_1e21_V_per_m2": -10.5, "asymmetry": 0.81, "isotope": "17O", "quadrupole_coupling_size_MHz": 6.51, "highest_NQR_line_MHz": 1.78}, "O2": {"Vzz_1e21_V_per_m2": 10.1, "asymmetry": 0.99, "isotope": "17O", "quadrupole_coupling_size_MHz": 6.23, "highest_NQR_line_MHz": 1.65}, "O3": {"Vzz_1e21_V_per_m2": -11.2, "asymmetry": 0.66, "isotope": "17O", "quadrupole_coupling_size_MHz": 6.94, "highest_NQR_line_MHz": 1.94}, "O4": {"Vzz_1e21_V_per_m2": -12.6, "asymmetry": 0.41, "isotope": "17O", "quadrupole_coupling_size_MHz": 7.78, "highest_NQR_line_MHz": 2.26}}}, "ground_state": {"method": "r²SCAN+rVV10", "program": "dft", "energy_above_hull_meV_per_atom": 144, "magnetic_order": "none"}, "notes_on_the_results": {"notes": ["By Löwdin's projections, N1's p orbital along the axis of Vzz holds 1.60 electrons, and the two across it 1.29 each on average; N2's p orbital along the axis of Vzz holds 1.74 electrons, and the two across it 1.26 each on average. These counts move charge from anions to cations, so they compare only between sites with like neighbours, and to about 0.03 electron. In our tests such counts followed large changes of a gradient, but not always those of about 10%.", "Where the asymmetry is near 1, Vzz's sign and axis say little.", "The remaining notes are on the crystal's structure and ground state.", "Its volume ends 6% smaller than in the measured structure from which it began. The calculation leaves out thermal and zero-point expansion."]}, "run_times": {"this_property": ["r²SCAN+rVV10 single point with electric field gradients (66 atoms, 72 k-points): 44 s on 16 vCPUs (AMD EPYC).", "r²SCAN+rVV10 single point (66 atoms, 72 k-points): 72 s on 16 vCPUs (AMD EPYC).", "Together these used 31 vCPU-minutes."]}}